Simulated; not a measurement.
{"formula": "Ba2NiBi5", "space_group": "I4mm", "property": "orbital make-up of the electronic states", "method": {"name": "r²SCAN+rVV10, with Löwdin's projections of the states", "program": "our DFT code", "known_error": "In our tests on 61 crystals, our DFT code and VASP agreed within 0.05 eV on a centre and 1 point on a share nine times in ten, but another choice of orbitals often changes a share by 10 to 60% of itself, and typically moves a centre by 0.1 eV, or by 0.3 for an early metal's d and 0.7 for a metal's p."}, "notes": ["Our DFT code projects the states on free atoms' orbitals, made orthogonal by Löwdin's method, and our own script averages over energy, so counts and shares are approximate.", "A shell's centre is the mean energy of the middle 80% of its filled states, over all its element's atoms, and its marks are the means around their 10% and 90% points. Its count includes its share of the bonds, so a formally empty shell has one too.", "Energies are from the Fermi level, and states are counted down to −12 eV, or −17 for Ba 5p, Bi 6s and Bi 6p. A shell may have gaps between its marks, so its centre is a mean and needn't be a level. Weight in a distant band can pull a mark far out, and the centre too.", "Densities of states are of both spins, and are converged to about 5%, except beside narrow peaks and in dips. Those at the Fermi level are averaged over about 0.1 eV, so beside a steep edge they take in its tail.", "The rest of the states lies in shells that aren't named, such as most elements' outer s, or in no orbital, as between the atoms. Most metals' empty p shells aren't projected on, so their neighbours' counts and shares take in part of that weight.", "The empty d shell of Ba is projected on for the shares, and not for the counts.", "The d shell of Ba is wide enough to take in part of the neighbours' states, so its weight at the Fermi level can be too high.", "These states are calculated without spin–orbit coupling, which would split Ba 5p and Bi 6p."], "values": {"filled_shells": {"Ba 5p": {"electrons_per_atom": 6.0, "centre_eV": -13.88, "lower_mark_eV": -14.1, "upper_mark_eV": -13.2}, "Ni 3d": {"electrons_per_atom": 9.0, "centre_eV": -1.61, "lower_mark_eV": -2.9, "upper_mark_eV": -0.9}, "Bi 6s": {"electrons_per_atom": 1.9, "centre_eV": -10.75, "lower_mark_eV": -12.3, "upper_mark_eV": -7.5}, "Bi 6p": {"electrons_per_atom": 3.6, "centre_eV": -2.38, "lower_mark_eV": -5.3, "upper_mark_eV": -0.6}}, "states_at_the_fermi_level_per_eV_per_atom": 0.46, "mean_states_per_eV_per_atom_in_ranges_from_the_fermi_level": {"−1.5 to 0 eV": 0.97, "−0.3 to 0 eV": 0.5, "0 to 0.3 eV": 0.46, "0 to 1.5 eV": 0.49}, "shares_at_the_fermi_level_percent": {"Bi 6p": 64, "Ba 5d": 16, "Ni 3d": 13, "Bi 6s": 4, "the rest": 4}, "states_at_the_fermi_level_per_eV_per_atom_of_its_element": {"Ba 5d": 0.29, "Ni 3d": 0.46, "Bi 6s": 0.028, "Bi 6p": 0.47}}, "structure": {"cell": {"a": 7.071, "c": 10.81}, "sites": [["Ba", "4b", 0, 0.5, 0], ["Ni", "2a", 0, 0, 0.1989], ["Bi", "2a", 0, 0, 0.458], ["Bi", "8c", 0.2446, 0.2446, 0.7474]], "relaxed_in": "r²SCAN+rVV10", "starting_structure": "a calculated one from the Alexandria database"}, "ground_state": {"method": "r²SCAN+rVV10", "program": "our DFT code", "energy_above_hull_meV_per_atom": 137, "magnetic_order": "none"}, "notes_on_the_results": {"notes": ["Within 1.5 eV of the Fermi level the density of states, per eV and atom and averaged over about 0.1 eV, is highest (2.05) at the lower end of that range. Within 1.5 eV of the Fermi level it is lowest (0.39) at +1.10 eV."]}, "run_times": {"this_property": ["Our DFT code, r²SCAN+rVV10 single point with density of states, 2 runs (8 atoms, 7×7×7 k-mesh, 12×12×12 k-mesh for the density of states): 54 to 72 s each on 16 vCPUs (Intel Xeon).", "Of these, the runs added for the analysis of the shells (methods run: r²SCAN+rVV10) used 19 vCPU-minutes.", "Of these, the runs added for the analysis of the Fermi level (methods run: r²SCAN+rVV10) used 14 vCPU-minutes.", "A calculation may also rest on runs that weren't added for it."]}}